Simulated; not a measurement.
{"material": "amorphous Al₅₄B₂₅Si₁₆Sr₅ oxide", "nominal_atomic_percent": {"Al": 21.14, "B": 9.78, "O": 60.86, "Si": 6.26, "Sr": 1.96}, "how_its_cells_were_made": "The learned potential PET-MAD-S 1.6 cooled 6 melts of about 100 atoms (starting temperature 3200 to 4100 K) at 88 to 110 K/ps, with its pressure corrected to DFT's, to 45% of their starting temperature, and then to 300 K in a few ps. VASP, in r²SCAN+rVV10 without spin, then relaxed each glass's atoms and volume at 0 K. Springs kept the hot anions from pairing. So fast a quench leaves more disorder than a real glass has, and the composition may really crystallise or unmix.", "cell": "Number 6 of 6. One cell's values scatter about the glass's.", "atoms_in_the_cell": {"Al": 22, "B": 10, "O": 62, "Si": 6, "Sr": 2}, "structure": {"method": "A learned potential's quench, last relaxed in r²SCAN+rVV10 by our DFT code.", "cubic_cell_side_angstrom": 10.804, "positions_angstrom": {"Al": [[0.58, 9.81, 0.8], [2.29, 3.69, 4.12], [7.27, 2.37, 3.44], [2.81, 0.12, 3.3], [4.49, 2.66, 2.09], [6.19, 5.92, 8.97], [9.43, 5.56, 0.27], [2.1, 8.16, 6.73], [4.55, 7.86, 8.1], [9.02, 0.69, 4.43], [9.5, 0.89, 9.82], [1.18, 2.34, 8.09], [1.52, 8.16, 3.28], [6.94, 10.05, 2.35], [7.41, 1.68, 6.48], [3.14, 0.7, 0.79], [4.37, 6.06, 6.24], [0.27, 9.8, 5.32], [4.72, 10.64, 9.0], [10.14, 7.02, 6.43], [8.0, 3.32, 9.21], [1.55, 5.15, 7.19]], "B": [[9.58, 9.18, 2.82], [7.23, 4.72, 1.88], [0.75, 1.31, 3.7], [2.13, 8.05, 9.78], [3.54, 6.08, 10.16], [0.3, 5.08, 4.67], [4.4, 8.41, 2.87], [0.67, 5.69, 2.43], [10.77, 3.64, 9.55], [8.82, 6.66, 8.84]], "O": [[2.76, 8.27, 8.54], [0.9, 3.91, 10.6], [3.51, 4.72, 10.36], [10.68, 2.1, 9.27], [10.19, 5.98, 4.99], [4.7, 6.64, 9.7], [9.48, 4.17, 9.85], [5.47, 2.43, 3.68], [10.54, 5.76, 1.52], [3.67, 10.57, 10.34], [1.22, 0.02, 4.15], [4.89, 5.59, 4.68], [10.09, 0.37, 6.04], [0.98, 6.82, 7.13], [0.06, 8.83, 2.29], [5.6, 6.44, 7.41], [2.57, 2.56, 9.14], [1.71, 1.66, 6.63], [9.61, 9.74, 4.08], [7.83, 3.71, 2.53], [8.13, 2.2, 4.97], [2.44, 6.83, 10.39], [9.97, 10.62, 0.26], [7.52, 6.95, 9.21], [0.67, 4.61, 3.39], [9.81, 8.8, 6.56], [1.26, 4.52, 5.52], [3.86, 0.49, 7.61], [5.53, 9.12, 2.81], [6.73, 10.66, 0.69], [9.12, 10.47, 8.58], [5.7, 1.99, 6.23], [4.31, 7.05, 2.63], [3.57, 4.26, 2.84], [9.1, 6.29, 7.58], [8.07, 1.88, 10.39], [1.25, 8.87, 10.33], [3.67, 0.62, 5.02], [7.81, 5.47, 0.91], [3.08, 2.53, 0.82], [1.79, 9.93, 6.55], [3.27, 5.12, 7.27], [5.53, 9.17, 8.62], [3.13, 9.05, 3.16], [5.86, 2.39, 1.0], [4.05, 0.89, 2.32], [3.75, 7.72, 6.36], [1.1, 8.23, 4.97], [7.6, 0.62, 3.2], [8.42, 9.01, 2.14], [9.7, 6.84, 9.89], [8.18, 2.44, 7.78], [0.58, 4.04, 8.18], [6.55, 4.26, 9.18], [5.79, 1.21, 9.4], [7.68, 10.7, 6.34], [1.66, 6.58, 2.68], [10.28, 1.57, 3.54], [5.88, 5.0, 2.19], [1.84, 2.11, 3.48], [3.55, 3.19, 5.3], [1.78, 0.0, 1.61]], "Si": [[4.67, 5.53, 3.1], [2.75, 0.44, 6.49], [4.64, 2.06, 5.05], [2.45, 3.49, 10.47], [9.08, 10.24, 6.99], [6.55, 1.32, 0.03]], "Sr": [[4.66, 3.1, 8.11], [8.1, 8.92, 10.38]]}}, "density": {"method": "The volume that VASP's r²SCAN+rVV10 gave after the learned potential's quench.", "known_error": "It was 4% from the measured density (root mean square) in 45 oxide glasses and dense films.", "g_per_cm3": 2.68}, "thermal_conductivity": {"method": "Calculated by the harmonic theory of Allen and Feldman, in r²SCAN+rVV10 without spin, by our plane-wave PAW DFT code. That relaxed the cell's atoms again at its volume, to 0.003 eV/Å, and found its force constants by perturbation theory, at 500 eV and Γ. They were interpolated to 4×4×4 wavevectors, with the long-ranged forces of the Born charges. A mode's diffusivity sums its couplings to the others by the heat flux, and we gave that sum's delta function a Gaussian's standard deviation of 1.6 meV, which is four spacings of the lower half of the modes. The modes have Bose–Einstein statistics, and the structure is frozen at every temperature. Anharmonicity, the long free paths of sound waves, any electrons' heat and a film's interfaces are left out.", "known_error": "It usually reads low, and it failed its check on films. For about 55 bulk oxide glasses at room temperature, it gave a median 0.8 of the measured value, and 0.65 to 1.1 for eight in ten. About a quarter of those were measured as diffusivities, which we multiplied by our own heat capacities. For 19 oxide and nitride films the median was 0.8 too, but that range was 0.5 to 1.6, and it predicted the changes between one laboratory's films no better than assuming none. In–Zn and In–Ga–Zn oxides read 0.45 to 0.75, and no oxide of Hf or Zr could be checked. Other temperatures are nearly unchecked, and the cold values can be much lower still, as Si₃N₄'s was at 100 K.", "at_300_k_w_per_m_k": 0.882, "along_x_y_and_z_at_300_k_w_per_m_k": [0.995, 0.82, 0.83], "by_temperature_w_per_m_k": {"100 K": 0.401, "150 K": 0.58, "200 K": 0.712, "250 K": 0.809, "300 K": 0.882, "400 K": 0.978, "500 K": 1.04, "600 K": 1.07}}, "dielectric_response": {"method": "Perturbation theory in r²SCAN+rVV10 by our DFT code, on a shifted 2×2×2 mesh, with the ions' part from the harmonic modes at Γ. One soft mode can dominate that part in a cell.", "known_error": "These weren't themselves checked against measurements. In 356 oxide cells both constants were a median 2% above those of a method in VASP, whose static constant erred by about 25% against measured oxides. That one was 1.6 to 1.8 times too high for five of nine films with much La or Zr, and only 0.4 to 0.6 of the four highest measured constants, those of Nb₂O₅, SrTa₂O₆, LaLuO₃ and a bismuth borate.", "electronic_dielectric_constant": 2.47, "static_dielectric_constant": 6.03, "mean_born_charges_e": {"Al": 2.7, "B": 2.19, "O": -1.69, "Si": 3.11, "Sr": 2.44}}, "run_times": ["r²SCAN+rVV10 relaxation, perturbation theory with a field and Allen–Feldman sums in our DFT code (102 atoms): 317 s on 16 vCPUs (AMD EPYC)."]}